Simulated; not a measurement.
{"material": "amorphous In₉₂Sn₈ oxide", "family": "amorphous oxide semiconductors", "design": {"base": "In", "second": "Sn", "second_percent": 8, "third": null, "third_percent": 0, "fourth": null, "fourth_percent": 0}, "nominal_atomic_percent": {"In": 36.22, "O": 60.63, "Sn": 3.15}, "method": "One cell of this glass, which learned potentials quenched from the melt and DFT then relaxed. One cell's values scatter about the glass's. Springs kept the hot anions from pairing. So fast a quench leaves more disorder than a real glass has, and the composition may really crystallise or unmix. VASP then calculated the cells in r²SCAN+rVV10 at one k-point, without spin. A cell counts as relaxed if no force is over 0.15 eV/Å. A learned potential proposes how the ions follow a strain or a field, and directions in which it slides are pinned. That can leave one cell's modulus a fifth too high. The moduli are Voigt's averages, an upper bound. Neighbours are counted within 1.32 times the cation's usual distance to its three nearest anions, and their means are over the cations. The mean bond length averages each kind of bond's median. The formation energy is from the elements' crystals and molecules, whose runs had their own cutoff and k-meshes, with no correction. The electrons' responses are plain r²SCAN's. ε∞ is from our DFT code, by perturbation theory on a 3×3×3 mesh, with the cells as VASP had relaxed them. The ions' part of κ is VASP's, with Born charges from a finite field at one k-point. The spectrum is VASP's, of independent electrons on a 3×3×3 mesh, with the empty bands raised by HSE06's shift. Tauc's line is fitted where α is 30,000 to 200,000 per cm, and no gap is given where it ends well below the cells' lowest transitions. The index is at 633 nm, from our DFT code's ε∞, with that spectrum's dispersion.", "check_against_measurements": {"summary": "Against measurements on dense films and bulk glasses of oxides and oxynitrides, this method's mean error, and its root-mean-square error in a change, were: density 1% low and 5% (45 cases); Young's modulus 18% low and 21% (29 cases); index 1% high and 3% (34 cases); dielectric constant κ 3% low and 37% (76 cases); Tauc gap 13% low and 23% (31 cases, and 1 with no value). Over amorphous materials of all sorts, they were 1% high and 2% for 50 bond lengths, and 1% high and 13% for 53 coordination numbers. No formation energy or thermal conductivity was compared. Those cases had ε∞ from VASP's finite field at one k-point, so the index and κ with our DFT code's ε∞ haven't been compared with measurements.", "properties": {"density": {"bar": "met", "least_change_taken_as_resolved": "12%"}, "Young's modulus": {"bar": "missed, with an error in a change of 21% (23% among films), against a bar of 11% and 64% for predicting no change", "least_change_taken_as_resolved": "26%"}, "refractive index": {"bar": "missed, with an error in a change of 4.1% among films, against a bar of 3.5% and 19% for predicting no change", "least_change_taken_as_resolved": "7%"}, "dielectric constant κ": {"bar": "missed, with an error in a change of 37% (45% among films), against a bar of 15% and 90% for predicting no change", "least_change_taken_as_resolved": "57%"}, "mean bond length": {"bar": "missed, with an error in a change of 2.7% among films, against a bar of 2% and 22% for predicting no change", "least_change_taken_as_resolved": "4%"}, "mean coordination number": {"bar": "missed, with an error in a change of 13% (15% among films), against a bar of 10% and 69% for predicting no change", "least_change_taken_as_resolved": "17%"}}}, "atoms_in_the_cell": {"In": 36, "O": 60, "Sn": 3}, "density_g_per_cm3": 6.958, "youngs_modulus_gpa": 124.174, "mean_coordination": 5.641, "mean_bond_length_angstrom": 2.159, "formation_energy_ev_per_atom": -1.792, "static_dielectric_constant": 15.21, "refractive_index": 2.229, "bulk_modulus_gpa": 135.056, "shear_modulus_gpa": 46.101, "electronic_dielectric_constant": 4.595, "hse06_gap_between_levels_at_gamma_ev": 2.087, "failures": [], "structure_from_the_learned_potential": {"cubic_cell_side_angstrom": 10.93, "positions_angstrom": {"In": [[8.273, 5.545, 0.189], [1.475, 5.898, 2.596], [9.623, 2.707, 8.201], [7.268, 0.456, 9.205], [9.495, 7.824, 4.529], [10.22, 2.802, 0.883], [0.894, 5.01, 5.947], [0.601, 0.335, 9.712], [9.344, 1.022, 4.325], [2.9, 9.352, 1.198], [6.438, 2.498, 3.927], [6.132, 4.181, 8.568], [9.481, 10.429, 7.024], [4.208, 0.956, 10.772], [7.649, 10.622, 1.461], [7.133, 2.664, 0.555], [6.149, 7.789, 10.047], [3.158, 6.652, 10.461], [0.991, 8.005, 7.374], [9.204, 8.432, 9.62], [0.185, 5.62, 10.24], [5.435, 5.201, 1.683], [4.689, 10.623, 3.62], [2.459, 3.601, 0.675], [2.692, 3.487, 8.254], [6.952, 7.927, 2.77], [3.452, 3.507, 4.526], [9.038, 6.189, 7.521], [1.548, 1.228, 2.567], [3.643, 9.788, 8.55], [4.912, 1.082, 6.771], [1.318, 9.411, 4.269], [1.281, 1.151, 6.485], [3.789, 7.328, 4.45], [4.054, 6.733, 7.537], [6.607, 5.738, 5.131]], "O": [[10.09, 1.418, 6.258], [0.278, 7.656, 3.257], [10.438, 2.265, 3.022], [5.493, 6.527, 3.363], [1.629, 7.539, 0.932], [8.387, 5.965, 3.939], [9.849, 6.945, 0.483], [7.931, 6.706, 9.39], [7.32, 10.887, 7.036], [7.517, 9.493, 10.34], [7.449, 8.2, 4.883], [2.678, 7.918, 8.651], [10.648, 7.056, 8.782], [10.212, 4.441, 7.23], [0.512, 10.026, 7.748], [9.675, 4.068, 10.09], [7.516, 2.576, 8.837], [2.683, 5.584, 4.284], [5.428, 8.563, 8.162], [8.282, 3.052, 4.742], [4.311, 8.344, 10.917], [10.561, 9.6, 10.672], [2.042, 3.117, 6.038], [3.695, 2.827, 10.166], [4.911, 5.976, 9.252], [5.153, 0.367, 8.82], [6.74, 6.792, 1.002], [7.512, 0.732, 3.395], [2.451, 5.473, 7.238], [4.668, 1.576, 4.656], [5.954, 9.639, 2.283], [5.408, 4.125, 4.769], [2.596, 10.537, 10.247], [4.661, 3.131, 7.485], [0.972, 10.06, 2.172], [3.302, 8.957, 3.285], [0.598, 4.608, 1.196], [8.495, 8.504, 7.449], [1.698, 0.495, 4.522], [1.046, 1.76, 0.495], [0.173, 4.899, 4.019], [2.257, 8.223, 5.723], [6.224, 0.841, 0.249], [7.211, 5.296, 7.07], [2.067, 4.927, 9.827], [5.116, 10.053, 5.631], [0.933, 2.131, 8.468], [6.5, 4.429, 10.69], [5.235, 7.178, 5.95], [3.014, 0.355, 7.252], [3.428, 5.463, 1.302], [10.547, 6.913, 6.097], [8.743, 1.346, 0.648], [5.795, 3.208, 2.087], [3.554, 0.381, 1.846], [9.456, 0.639, 8.898], [2.577, 3.037, 2.705], [10.095, 9.873, 4.942], [8.844, 8.956, 2.289], [8.618, 4.076, 1.728]], "Sn": [[6.579, 9.02, 6.531], [10.708, 8.548, 1.452], [9.371, 4.187, 3.582]]}}, "structure_relaxed_by_dft": {"cubic_cell_side_angstrom": 10.915, "positions_angstrom": {"In": [[8.248, 5.536, 0.179], [1.473, 5.881, 2.591], [9.616, 2.697, 8.163], [7.267, 0.484, 9.199], [9.486, 7.816, 4.51], [10.202, 2.797, 0.866], [0.9, 5.012, 5.929], [0.603, 0.33, 9.7], [9.335, 1.02, 4.321], [2.89, 9.344, 1.189], [6.427, 2.499, 3.969], [6.129, 4.165, 8.561], [9.468, 10.412, 7.014], [4.205, 0.954, 10.747], [7.635, 10.6, 1.455], [7.112, 2.658, 0.649], [6.143, 7.788, 10.037], [3.151, 6.646, 10.446], [0.995, 7.989, 7.37], [9.191, 8.434, 9.599], [0.183, 5.615, 10.223], [5.407, 5.204, 1.683], [4.661, 10.617, 3.617], [2.448, 3.594, 0.664], [2.69, 3.485, 8.241], [6.937, 7.911, 2.767], [3.446, 3.499, 4.518], [9.03, 6.179, 7.511], [1.544, 1.225, 2.557], [3.632, 9.773, 8.527], [4.931, 1.081, 6.768], [1.32, 9.396, 4.265], [1.288, 1.148, 6.475], [3.789, 7.321, 4.447], [4.059, 6.72, 7.53], [6.602, 5.731, 5.126]], "O": [[10.082, 1.418, 6.25], [0.285, 7.641, 3.254], [10.422, 2.258, 3.011], [5.475, 6.515, 3.362], [1.618, 7.525, 0.912], [8.378, 5.951, 3.927], [9.826, 6.935, 0.486], [7.915, 6.702, 9.371], [7.31, 10.88, 7.003], [7.505, 9.492, 10.334], [7.445, 8.192, 4.876], [2.675, 7.902, 8.646], [10.637, 7.048, 8.771], [10.205, 4.44, 7.21], [0.522, 10.014, 7.733], [9.653, 4.064, 10.06], [7.518, 2.571, 8.731], [2.677, 5.576, 4.278], [5.423, 8.553, 8.154], [8.279, 3.053, 4.763], [4.311, 8.334, 10.913], [10.557, 9.582, 10.654], [2.03, 3.116, 6.024], [3.688, 2.822, 10.143], [4.906, 5.958, 9.251], [5.154, 0.358, 8.816], [6.727, 6.784, 0.999], [7.509, 0.761, 3.371], [2.456, 5.464, 7.226], [4.655, 1.572, 4.66], [5.946, 9.63, 2.296], [5.396, 4.123, 4.802], [2.59, 10.515, 10.23], [4.655, 3.111, 7.489], [0.962, 10.054, 2.164], [3.287, 8.942, 3.278], [0.583, 4.597, 1.189], [8.484, 8.491, 7.438], [1.711, 0.495, 4.512], [1.05, 1.757, 0.484], [0.173, 4.888, 4.006], [2.269, 8.215, 5.727], [6.215, 0.849, 0.256], [7.198, 5.299, 7.067], [2.062, 4.92, 9.81], [5.109, 10.034, 5.615], [0.933, 2.125, 8.458], [6.486, 4.392, 10.684], [5.24, 7.173, 5.943], [3.027, 0.355, 7.226], [3.405, 5.457, 1.303], [10.537, 6.907, 6.082], [8.731, 1.337, 0.647], [5.764, 3.222, 2.14], [3.548, 0.389, 1.842], [9.444, 0.621, 8.888], [2.569, 3.036, 2.697], [10.085, 9.865, 4.931], [8.836, 8.94, 2.294], [8.591, 4.069, 1.727]], "Sn": [[6.566, 9.001, 6.52], [10.696, 8.531, 1.446], [9.359, 4.173, 3.574]]}}, "run_times": ["melt and quench on the learned potential PET-MAD-S 1.6 (102 atoms): 3,365 s on 16 vCPUs (AMD EPYC).", "r²SCAN response to a field in our DFT code, 4 runs (99 atoms): 30 to 38 s each on one H100."]}